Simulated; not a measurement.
{"formula": "KNaPaF6", "space_group": "P-3", "property": "magnetic ground state among collinear orders", "method": {"name": "r²SCAN", "program": "dft", "known_error": "On compounds of Ce, Yb and the actinides in our tests, it told rightly whether a magnet has a net moment or is an antiferromagnet in 29 of 41, and gave moments to 30 of 43 that have no magnetic order. Its competing phases and elements may have used any of our builds. Put on one zero, their energies agreed within 0.13 meV per atom in nine of ten, but about one magnetic run in fifty ended in another state."}, "notes": ["The moments are spins alone, and a site's is that within a sphere whose radius is about 0.4 of its atom's shortest bond.", "The values with spin–orbit coupling rest on a further run, with no atom moved and the spins started along c. All the others leave it out.", "Few compounds of Pa have been made, so a missing competing phase is likelier than usual.", "A partly filled 5f shell has several states in r²SCAN, and a calculation can end in one that is up to 0.1 eV per atom above the lowest, with another gap and another ranking of the magnetic orders.", "The moments on protactinium are the spins alone, without the orbital moment, which opposes the spin and is usually as large or larger. The real moments on protactinium, and their order, may be quite different, or they may vanish.", "r²SCAN puts the filled 5f levels of protactinium too high and the empty ones too low, so the real gap may be much wider than r²SCAN's, as it was by 1.5 to 2 eV in our tests of three dioxides.", "With spin–orbit coupling a gap in r²SCAN is usually too narrow, so it needn't be nearer the real one than the gap without."], "caution": "Some of these results are doubtful; see the notes after them.", "structure": {"cell": {"a": 6.248, "c": 7.808}, "sites": [["K", "2d", "1/3", "2/3", 0.1136], ["Na", "2c", 0, 0, 0.2743], ["Pa", "2d", "1/3", "2/3", 0.6261], ["F", "6g", 0.077, 0.389, 0.4018], ["F", "6g", 0.1102, 0.3815, 0.824]], "relaxed_in": "r²SCAN", "starting_structure": "a guess, made by putting other elements into another crystal's structure, and relaxing or resizing it with learned potentials"}, "values": {"magnetic_order": "antiferromagnetic", "kind_of_order_is_decided_in_this_method": true, "net_moment_μB_per_formula_unit": 0.0, "site_moments_μB": {"Pa": [0.81, -0.81]}, "with_spin_orbit": {"sizes_of_spin_moments_μB": {"Pa": 0.75}}, "without_it_on_the_same_k_points": {"sizes_of_spin_moments_μB": {"Pa": 0.81}}, "list_of_orders": [{"order": "the ground state's order (spins opposed in all of the Pa–Pa pairs at 4.11 Å and all at 6.86 Å)", "energy_meV_per_magnetic_atom": -2.8}, {"order": "spins opposed in all of the Pa–Pa pairs at 4.11 Å and none at 6.86 Å", "energy_meV_per_magnetic_atom": -2.8}, {"order": "spins opposed in 2/3 of the Pa–Pa pairs at 4.11 Å and 1/3 at 6.86 Å", "energy_meV_per_magnetic_atom": -1.8}, {"order": "spins opposed in 2/3 of the Pa–Pa pairs at 4.11 Å and 2/3 at 6.86 Å", "energy_meV_per_magnetic_atom": -1.8}, {"order": "parallel spins", "energy_meV_per_magnetic_atom": 0}]}, "ground_state": {"method": "r²SCAN", "program": "dft", "energy_above_hull_meV_per_atom": 0}, "notes_on_the_results": {"notes": ["By their coarse meshes of k-points, the list's energies can be several meV off.", "Spins are opposed in all of the Pa–Pa pairs at 4.11 Å. The spins form alternating (001) layers, 2.0 to 5.8 Å apart.", "This is the lowest state found from nine collinear starts. The list's distances and energies, per Pa, are from rougher runs with fewer k-points, on the structure relaxed from parallel spins. With the full k-points, and relaxed only where that promised a gain, this state lies 2.8 meV per Pa below parallel spins. Relaxing this order promised next to no gain, so its structure is the one to which the parallel start relaxed. The list leaves out further states, from −0.9 up."]}}